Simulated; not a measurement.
{"formula": "Ba3EuPa2O9", "space_group": "C2", "property": "relaxed structure and formation energy", "method": {"name": "r²SCAN", "program": "dft", "known_error": "On compounds of Pa to Cm in our tests, with or without rVV10, it missed over 50 measured formation enthalpies by 0.07 to 0.08 eV per atom and 147 volumes by 2.2% on average. Its competing phases and elements may have used any of our builds. Put on one zero, their energies agreed within 0.13 meV per atom in nine of ten, but about one magnetic run in fifty ended in another state."}, "notes": ["The values with spin–orbit coupling rest on a further run, with no atom moved and the spins started along c. All the others leave it out. With Pa to Cm we haven't tested the coupling's effect on the formation energy against measurement, and it can differ much between functionals and between programs.", "The hull is built from a list of measured and predicted phases of these elements, in the same method. Most of those were relaxed by a learned potential and then loosely by DFT, which in a few left the potential's cell as it was.", "In our tests the cohesive energies of Th to Cm missed by up to 1 eV per atom.", "A label such as Ba1 counts that element's sites, in the structure's order.", "Few compounds of Pa have been made, so a missing competing phase is likelier than usual.", "r²SCAN can make the volume of a compound of divalent Eu 5% too small.", "Protactinium has no stable isotope, so this crystal is radioactive.", "r²SCAN can choose the wrong magnetic order, or give one to a crystal that really has none."], "caution": "Some of these results are doubtful; see the notes after them.", "structure": {"cell": {"a": 10.723, "b": 6.311, "c": 7.748, "beta": 90.73}, "sites": [["Ba", "2a", 0, 0, 0], ["Ba", "4c", 0.1591, 0.4852, 0.6594], ["Eu", "2b", 0, 0.9777, 0.5], ["Pa", "4c", 0.1718, 0.4909, 0.1646], ["O", "2a", 0, 0.5688, 0], ["O", "4c", 0.0688, 0.2618, 0.3103], ["O", "4c", 0.1331, 0.7245, 0.3549], ["O", "4c", 0.1567, 0.9009, 0.7183], ["O", "4c", 0.2153, 0.2444, 0.9659]], "relaxed_in": "r²SCAN", "before_relaxation": {"source": "a guess, made by putting other elements into another crystal's structure, and relaxing or resizing it with learned potentials", "space_group": "P1", "cell": {"a": 6.241, "b": 6.278, "c": 7.724, "alpha": 89.55, "beta": 89.89, "gamma": 60.21}, "sites": [["Ba", "1a", 0, 0, 0], ["Ba", "1a", 0.3015, 0.3379, 0.6466], ["Ba", "1a", 0.6603, 0.6727, 0.3118], ["Eu", "1a", 0.3082, 0.3329, 0.1528], ["Pa", "1a", 0.6414, 0.6692, 0.8188], ["Pa", "1a", 0.9745, 0.001, 0.4945], ["O", "1a", 0.0861, 0.1581, 0.3011], ["O", "1a", 0.1072, 0.6651, 0.351], ["O", "1a", 0.3467, 0.8692, 0.6215], ["O", "1a", 0.426, 0.5157, 0.9262], ["O", "1a", 0.4608, 0.963, 0.9971], ["O", "1a", 0.6209, 0.1288, 0.3713], ["O", "1a", 0.8322, 0.3569, 0.6366], ["O", "1a", 0.8613, 0.8393, 0.7087], ["O", "1a", 0.924, 0.4762, 0.002]]}}, "values": {"formation_energy_eV_per_atom": -3.514, "energy_above_hull_meV_per_atom": 0, "cohesive_energy_eV_per_atom": 6.62, "band_gap_eV": 0.08, "gap_is_direct": false, "least_direct_gap_eV": 0.1, "density_g_per_cm3": 7.41, "volume_Å3_per_atom": 17.47, "magnetic_order": "ferromagnetic", "kind_of_order_is_decided_in_this_method": false, "net_moment_μB_per_formula_unit": 7.0, "formation_energy_with_spin_orbit_eV_per_atom": -3.529, "band_gap_with_spin_orbit_eV": 0.0, "dimensions_of_bonding": 3, "is_polar": true, "nearest_neighbours_Å": {"Pa–O": 2.12, "Eu–O": 2.42, "Ba–O": 2.66}, "neighbours": {"Ba1": "12 O (7 at 2.72 to 3.00 and 5 at 3.46 to 3.59 Å) [distorted BaO₁₂ cuboctahedron]", "Ba2": "11 O at 2.66 to 3.59 Å [1 more O at 3.72 Å]", "Eu": "6 O (2 at 2.42, 2 at 2.43 and 2 at 2.44 Å)", "Pa": "6 O at 2.12 to 2.28 Å [PaO₆ octahedron, angles 85 to 94°]", "O1": "2 Pa at 2.28 Å (155° apart) and 3 Ba (1 at 2.72 and 2 at 3.20 Å)", "O2": "1 Pa at 2.15 Å, 1 Eu at 2.44 Å and 4 Ba at 2.83 to 3.41 Å", "O3": "1 Pa at 2.13 Å, 1 Eu at 2.43 Å and 4 Ba (2 at 2.77 to 2.81 and 2 at 3.48 to 3.54 Å)", "O4": "1 Pa at 2.12 Å, 1 Eu at 2.42 Å and 2 Ba at 2.66 and 2.84 Å", "O5": "2 Pa at 2.24 and 2.25 Å (157° apart) and 3 Ba (1 at 2.79, 1 at 2.88 and 1 at 3.46 Å)"}, "shortest_distances_of_other_pairs_Å": {"Ba–Eu": 3.75, "Ba–Pa": 3.76}, "lowest_mixture_of_other_formulas": [{"formula": "Ba5Pa3O12", "space_group": "P-62m", "share_of_atoms": 0.444, "formation_energy_eV_per_atom": -3.497, "structure_is_from": "Alexandria"}, {"formula": "Ba4Pa2O9", "space_group": "P2_1/c", "share_of_atoms": 0.333, "formation_energy_eV_per_atom": -3.489, "structure_is_by_analogy": true}, {"formula": "Eu3PaO6", "space_group": "R-3", "share_of_atoms": 0.222, "formation_energy_eV_per_atom": -3.543, "structure_is_by_analogy": true}], "energy_above_that_mixture_meV_per_atom": -9}, "notes_on_the_results": {"notes": ["DFT reaches this structure both by itself and after a learned potential has taken the relaxation's first steps. No distortion of lower symmetry was looked for, except any that an order of spins or orbitals brings, so the crystal may be unstable against one.", "The crystal's relaxation began in space group P1 with 15 atoms in the primitive cell, and ended within 0.03 Å of the higher symmetry of space group C2.", "Through its 12 O, Ba1 shares faces with 6 Ba, 2 Eu and 6 Pa, and corners with 12 Ba. Through its 11 O, Ba2 shares faces with 6 Ba, 2 Eu and 4 Pa, edges with 1 Eu and 1 Pa, and corners with 10 Ba. Through its 6 O, Eu shares faces with 6 Ba, edges with 2 Ba, and corners with 6 Pa. Through its 6 O, Pa shares faces with 7 Ba, an edge with 1 Ba, and corners with 3 Eu and 3 Pa (Pa–O–Pa 155 to 157°).", "The formation energy is relative to bcc Ba, distorted bcc Eu (antiferromagnetic in r²SCAN), tetragonal Pa and O₂ molecules.", "No other structure of this formula was found to lie lower.", "The magnetic order is undecided, since the lowest states are too close to rank with confidence.", "The band gap is indirect, from the zone-boundary point k = (1, 0, 0) to the zone-boundary point k = (0.5, 0.5, −0.5). Both edges of the gap belong to the majority spin. The least direct gap within one spin lies at the zone-boundary point k = (0.5, 0.5, −0.5). r²SCAN puts europium's filled 4f states too high, so the real gap may be much wider than r²SCAN's. Here k is in the reciprocal axes of the conventional cell.", "With spin–orbit coupling any gap is at most 0.04 eV."]}, "run_times": {"relaxation_and_ground_state": ["The learned potential PET-OMat, first guess at the structure, which DFT may not use (15 atoms): 15 s on 4 vCPUs (AMD EPYC).", "r²SCAN single point, 9 runs (spin-polarised): from 27 s (15 atoms, 48 k-points) to 97 s (30 atoms, 40 k-points, light settings) on 16 vCPUs (Intel Xeon), summing to 7.8 min.", "r²SCAN relaxation, 5 runs (spin-polarised): from 44 s (15 atoms, 75 k-points, 8 steps) to 3.9 min (30 atoms, 40 k-points, 7 steps) on 16 vCPUs, summing to 13 min.", "r²SCAN single point with band energies, 4 runs (15 atoms, spin-polarised): from 41 s (120 k-points, bands at 17 k-points) to 5.0 min (384 k-points, bands at 256 k-points) on 16 vCPUs (Intel Xeon), summing to 11 min.", "r²SCAN+SOC single point with band energies (15 atoms, 120 k-points, bands at 17 k-points): 3.1 min on 16 vCPUs (Intel Xeon).", "Together these used 9.3 vCPU-hours."]}}